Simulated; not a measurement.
{"material": "amorphous SiO₂/largely crystalline HfO₂ with an oxide layer of 50% Pr and 50% Ti, at 3.6×10¹⁴ cations/cm²", "family": "thinner and thicker dipole layers between amorphous silica and largely crystalline hafnia", "design": {"dopant": "Pr", "codopant": "Ti", "share": 50, "cations": 4}, "added_cations_1e14_per_cm2": {"Pr": 1.81, "Ti": 1.81}, "method": "Learned potentials made this structure. NEP89 quenched the two films, and PET-MAD relaxed them, and then, with every mass set to 25 u, melted the middle of the stack at 5000 K, held it at 3200 K for 4.5 ps, cooled it to 1400 K in 9 ps and then to 100 K, and relaxed it. r²SCAN in our DFT code at 500 eV (PAW, Γ point, dipole correction) then relaxed it for up to 12 steps, towards 0.12 eV/Å. Atoms tagged 0 stayed where the potentials put them, and those tagged 2 moved as one body. The undoped stacks' and crystalline oxides' values were calculated beforehand in our DFT code, with the same PAW files. A threshold shift is the vacuum step of a blank, which is the same stack with a layer of HfO₂, less this stack's. The learned potential is poor for open 4f shells, so it melted La in place of Pr, and only the DFT relaxation tells the two apart. There Pr is trivalent, with its 4f electrons held in the core, so their levels are left out of the gap. The blank's layer has as many cations as this one. What HSE06 adds to the blank is taken from a blank with eight. No cell was tested for whether bonds still join the silica to the hafnia.", "check_against_measurements": "At this dose the method failed its check. With La, Al and Y, mean shifts from the blank were 0.165 V off, where predicting no shift gives 0.166, though the three came out in the measured order. From the stack with no layer, which wasn't the check's zero, they were 0.05 V off. The measured values were interpolated or scaled from other doses, and the other elements and quantities are unchecked at this one. No measured shift was compared for Pr. Measured with Ti alone, in other stacks: about +0.25 V for 1 nm of its oxide (Maeng et al., Applied Physics Letters 96, 082905, 2010).", "limits": "There is no silicon channel, gate metal or fixed charge, and the layer was put at the interface by hand. The potentials have no explicit long-range electrostatics. PET-MAD's energies favour large dipoles more than r²SCAN's do, so it probably exaggerates differences between layers. The slab's free faces can set its gap. The melt's height is fixed by an assumed volume for each oxide, which the added thickness mostly repeats.", "note": "This is one small glass. Its step scatters from glass to glass by 0.6 to 1.2 V, depending on the layer, so only the mean of many is a prediction. A state's shares are as our DFT code divides it among the atoms, and another division would give other shares.", "caution": "Some of these results are doubtful; see the notes after them.", "zero_of_the_shifts": "The blank only adds HfO₂ to HfO₂, which should shift nothing, yet its vacuum step lies 0.21 ± 0.05 V from that of the stack with no layer, for an unknown cause. So the zero of these shifts is unsure by about that much, and those from the blank were mostly more negative than the measured ones.", "threshold_shift_of_all_cells_V": {"mean": -0.266, "standard_error": 0.067, "cells": 128, "mean_from_the_stack_with_no_layer": -0.053}, "r2SCAN": {"vacuum_step_hafnia_less_silica_eV": -2.008, "slab_gap_eV": 3.661, "highest_filled_state_shares": {"Si": 0.02, "O": 0.94, "Hf": 0.01, "Pr": 0.02, "Ti": 0.0}, "lowest_empty_state_shares": {"Si": 0.01, "O": 0.2, "Hf": 0.03, "Pr": 0.0, "Ti": 0.75}, "threshold_shift_V": 0.776, "largest_force_left_eV_per_angstrom": 0.1, "dopants": {"Pr": {"effective_coordination_number": 4.87, "oxygen_bond_angstrom": 2.365, "share_of_its_oxygens_on_Si": 0.67, "share_of_its_oxygens_on_Hf": 0.56}, "Ti": {"effective_coordination_number": 3.81, "oxygen_bond_angstrom": 1.824, "share_of_its_oxygens_on_Si": 0.75, "share_of_its_oxygens_on_Hf": 0.25}}, "Si_O_Si_bridges": 41, "oxygens_on_one_Si": 14, "O_O_bonds": 0}, "structure_from_the_learned_potentials": {"cell_angstrom": [10.5, 10.5, 28.0], "elements": "Si Si O O Si O Si O Si Si O O O O O O Si O O Si O O Si O O O O O Si O O O O Si O O Si Si O O Si O Si Si O O Si Si O O O O O O Si O O O O O O O Si O O Si O Si Si O O Si O O O Hf Hf O Hf Hf O Hf Hf O O O O O O Hf O O O O O O O O O Hf Hf O O O Hf Hf O O O Hf O O O O Hf O Hf O O Hf Hf O Hf Hf Hf Hf O O O O O Hf O Hf O O O O O Hf O O O Hf O O Pr O O O O O Ti Ti Pr", "tags": "10101111000111100010000110110000000110011110001110101001110001100001000111221222111212212211122122212112111212222121112212112121112222112121112211111111111", "positions_angstrom": [[4.693, 7.644, 15.884], [3.743, 7.962, 6.208], [10.296, 9.657, 12.522], [6.683, 7.696, 8.103], [9.866, 4.854, 10.987], [1.219, 7.847, 9.522], [8.975, 1.545, 14.111], [2.703, 5.615, 9.239], [7.82, 4.75, 7.261], [2.595, 2.684, 7.537], [5.491, 1.182, 6.374], [8.496, 4.312, 17.03], [6.001, 3.711, 12.418], [4.554, 0.455, 13.418], [6.494, 9.786, 10.089], [7.615, 5.301, 8.779], [2.109, 6.927, 8.517], [10.08, 1.79, 8.374], [6.434, 6.898, 10.516], [6.416, 6.373, 8.987], [4.412, 10.348, 8.336], [3.906, 3.559, 7.857], [4.159, 0.345, 6.8], [8.478, 10.467, 14.245], [7.981, 4.808, 13.92], [9.396, 4.462, 7.098], [3.54, 2.512, 12.114], [5.984, 4.198, 17.274], [6.806, 7.455, 6.491], [1.114, 6.364, 7.385], [6.284, 1.548, 8.871], [2.072, 2.208, 8.974], [2.573, 7.153, 5.356], [4.028, 4.717, 8.978], [5.128, 5.672, 8.325], [10.493, 5.346, 12.389], [10.092, 7.616, 9.509], [6.64, 1.864, 7.305], [7.368, 5.939, 6.236], [3.69, 4.727, 13.152], [0.601, 0.56, 12.295], [0.183, 3.658, 10.221], [9.029, 9.15, 13.395], [9.496, 8.738, 6.563], [3.752, 9.564, 5.908], [1.523, 3.654, 6.864], [3.677, 0.918, 12.159], [0.546, 2.216, 9.61], [4.463, 4.262, 10.455], [0.493, 5.216, 5.168], [8.352, 4.313, 11.317], [6.892, 3.44, 7.028], [3.109, 2.441, 15.335], [9.544, 8.254, 8.124], [1.056, 6.641, 5.793], [9.88, 6.065, 9.885], [9.121, 8.429, 10.512], [0.34, 1.142, 10.809], [3.296, 7.754, 7.772], [2.926, 1.389, 6.647], [8.011, 1.134, 6.908], [2.188, 0.297, 12.394], [4.452, 3.836, 12.018], [10.473, 7.84, 5.611], [5.292, 7.533, 5.875], [9.605, 1.288, 6.88], [10.063, 10.273, 6.498], [5.398, 0.331, 9.531], [0.107, 3.94, 6.16], [7.954, 8.522, 6.021], [10.096, 2.412, 5.771], [7.592, 3.846, 12.688], [3.43, 0.329, 16.924], [0.855, 0.606, 17.207], [1.987, 4.07, 21.015], [8.707, 0.568, 22.397], [7.205, 2.574, 16.805], [4.706, 7.574, 20.822], [3.46, 0.571, 22.406], [6.121, 2.32, 21.296], [3.342, 9.324, 18.997], [1.903, 5.803, 17.442], [2.109, 2.361, 17.105], [9.958, 4.073, 20.811], [8.627, 5.818, 19.118], [9.957, 0.572, 20.815], [4.756, 2.324, 22.773], [8.631, 2.149, 18.414], [4.706, 0.574, 20.819], [0.874, 5.821, 21.297], [8.546, 7.196, 16.98], [3.357, 5.945, 18.855], [8.777, 2.035, 15.625], [9.955, 7.572, 20.812], [1.986, 7.573, 21.016], [0.774, 4.007, 17.194], [10.004, 2.323, 22.771], [7.564, 9.322, 22.82], [7.564, 5.816, 22.826], [9.918, 0.648, 18.722], [6.121, 9.321, 21.299], [0.605, 2.36, 19.184], [0.016, 1.507, 13.518], [2.314, 2.321, 22.832], [9.772, 7.589, 18.62], [4.644, 1.0, 15.289], [5.864, 5.884, 19.216], [2.315, 9.321, 22.831], [0.659, 9.319, 19.176], [3.459, 7.571, 22.408], [7.236, 0.57, 21.005], [4.706, 4.078, 20.821], [1.986, 0.571, 21.018], [3.397, 2.305, 18.606], [0.873, 2.32, 21.3], [6.12, 0.66, 17.044], [7.263, 5.786, 17.676], [8.829, 9.492, 18.207], [10.005, 9.317, 22.771], [8.71, 7.567, 22.398], [9.792, 3.993, 18.647], [7.563, 2.318, 22.82], [4.786, 0.555, 18.656], [4.576, 7.646, 18.8], [0.872, 9.32, 21.3], [1.979, 9.371, 17.581], [7.236, 4.071, 21.006], [0.824, 7.636, 17.23], [3.328, 4.317, 16.98], [8.095, 2.317, 13.019], [7.233, 7.569, 21.013], [3.459, 4.07, 22.407], [10.005, 5.818, 22.768], [8.709, 4.068, 22.396], [1.881, 5.566, 15.274], [4.385, 0.557, 10.759], [4.756, 5.822, 22.783], [5.836, 2.329, 19.148], [2.313, 5.821, 22.827], [4.561, 4.069, 18.685], [9.362, 8.071, 14.524], [0.605, 5.8, 19.059], [4.758, 9.323, 22.777], [6.119, 5.818, 21.304], [3.356, 7.791, 16.876], [5.846, 7.349, 17.085], [7.534, 9.198, 16.275], [5.858, 9.301, 19.149], [5.192, 9.043, 15.3], [5.959, 2.413, 15.24], [4.551, 6.238, 15.131], [7.66, 8.682, 12.643], [3.429, 4.746, 14.945], [7.367, 8.445, 10.882], [9.898, 5.781, 14.482]]}, "structure_after_r2SCAN": {"cell_angstrom": [10.5, 10.5, 28.0], "elements": "Si Si O O Si O Si O Si Si O O O O O O Si O O Si O O Si O O O O O Si O O O O Si O O Si Si O O Si O Si Si O O Si Si O O O O O O Si O O O O O O O Si O O Si O Si Si O O Si O O O Hf Hf O Hf Hf O Hf Hf O O O O O O Hf O O O O O O O O O Hf Hf O O O Hf Hf O O O Hf O O O O Hf O Hf O O Hf Hf O Hf Hf Hf Hf O O O O O Hf O Hf O O O O O Hf O O O Hf O O Pr O O O O O Ti Ti Pr", "tags": "10101111000111100010000110110000000110011110001110101001110001100001000111221222111212212211122122212112111212222121112212112121112222112121112211111111111", "positions_angstrom": [[5.309, 8.04, 15.769], [3.743, 7.962, 6.208], [10.447, 9.65, 12.48], [6.683, 7.696, 8.103], [9.978, 4.865, 10.954], [1.233, 7.867, 9.513], [9.303, 1.645, 14.032], [2.705, 5.612, 9.25], [7.82, 4.75, 7.261], [2.595, 2.684, 7.537], [5.491, 1.182, 6.374], [9.208, 4.707, 16.859], [6.175, 3.685, 12.403], [4.746, 0.638, 13.434], [6.518, 9.745, 9.992], [7.615, 5.301, 8.779], [2.109, 6.927, 8.517], [10.08, 1.79, 8.374], [6.443, 6.901, 10.525], [6.416, 6.373, 8.987], [4.412, 10.348, 8.336], [3.906, 3.559, 7.857], [4.159, 0.345, 6.8], [8.782, 10.575, 14.251], [8.202, 4.838, 13.926], [9.396, 4.462, 7.098], [3.644, 2.626, 12.177], [6.667, 4.589, 17.178], [6.806, 7.455, 6.491], [1.114, 6.364, 7.385], [6.284, 1.548, 8.871], [2.072, 2.208, 8.974], [2.573, 7.153, 5.356], [4.028, 4.717, 8.978], [5.128, 5.672, 8.325], [10.677, 5.377, 12.315], [10.115, 7.589, 9.485], [6.64, 1.864, 7.305], [7.368, 5.939, 6.236], [4.01, 4.96, 13.059], [0.796, 0.518, 12.212], [0.223, 3.596, 10.259], [9.113, 9.229, 13.305], [9.496, 8.738, 6.563], [3.752, 9.564, 5.908], [1.523, 3.654, 6.864], [3.827, 1.027, 12.181], [0.566, 2.181, 9.596], [4.562, 4.262, 10.424], [0.493, 5.216, 5.168], [8.455, 4.409, 11.32], [6.892, 3.44, 7.028], [3.688, 2.738, 15.305], [9.544, 8.254, 8.124], [1.056, 6.641, 5.793], [9.977, 6.016, 9.8], [9.144, 8.324, 10.545], [0.454, 1.038, 10.732], [3.296, 7.754, 7.772], [2.926, 1.389, 6.647], [8.011, 1.134, 6.908], [2.384, 0.292, 12.348], [4.63, 3.894, 11.991], [10.473, 7.84, 5.611], [5.292, 7.533, 5.875], [9.605, 1.288, 6.88], [10.063, 10.273, 6.498], [5.425, 0.327, 9.509], [0.107, 3.94, 6.16], [7.954, 8.522, 6.021], [10.096, 2.412, 5.771], [7.765, 3.885, 12.698], [4.115, 0.718, 16.93], [1.54, 0.991, 17.135], [2.708, 4.473, 20.93], [9.428, 0.972, 22.311], [7.81, 2.925, 16.712], [5.426, 7.978, 20.736], [4.181, 0.974, 22.321], [6.842, 2.724, 21.211], [4.041, 9.687, 18.958], [2.562, 6.22, 17.354], [2.764, 2.74, 17.052], [10.679, 4.476, 20.725], [9.325, 6.137, 19.05], [10.678, 0.975, 20.729], [5.477, 2.727, 22.687], [9.342, 2.568, 18.306], [5.427, 0.978, 20.733], [1.595, 6.224, 21.211], [9.215, 7.61, 17.001], [4.048, 6.33, 18.767], [9.299, 2.215, 15.531], [10.676, 7.975, 20.726], [2.707, 7.976, 20.931], [1.465, 4.393, 17.139], [10.725, 2.727, 22.685], [8.285, 9.725, 22.735], [8.284, 6.22, 22.74], [10.606, 1.049, 18.64], [6.842, 9.724, 21.213], [1.318, 2.749, 19.108], [0.297, 1.543, 13.39], [3.034, 2.724, 22.746], [10.468, 7.99, 18.561], [5.199, 1.286, 15.213], [6.575, 6.291, 19.128], [3.036, 9.725, 22.746], [1.366, 9.734, 19.117], [4.18, 7.974, 22.323], [7.957, 0.974, 20.92], [5.427, 4.482, 20.736], [2.707, 0.974, 20.933], [4.108, 2.748, 18.516], [1.594, 2.724, 21.215], [6.818, 1.04, 17.047], [7.976, 6.15, 17.599], [9.528, 9.898, 18.189], [10.726, 9.72, 22.686], [9.431, 7.97, 22.312], [10.479, 4.373, 18.554], [8.284, 2.722, 22.734], [5.48, 0.963, 18.594], [5.271, 8.028, 18.71], [1.593, 9.723, 21.214], [2.674, 9.766, 17.542], [7.957, 4.474, 20.921], [1.5, 8.057, 17.18], [4.017, 4.767, 16.827], [8.352, 2.369, 12.971], [7.954, 7.972, 20.927], [4.18, 4.474, 22.322], [10.726, 6.221, 22.682], [9.43, 4.471, 22.31], [2.383, 5.977, 15.206], [4.519, 0.652, 10.783], [5.477, 6.225, 22.697], [6.546, 2.74, 19.064], [3.034, 6.225, 22.742], [5.242, 4.493, 18.577], [9.365, 8.061, 14.364], [1.309, 6.208, 18.985], [5.479, 9.727, 22.692], [6.84, 6.222, 21.218], [4.015, 8.174, 16.814], [6.485, 7.654, 16.92], [8.078, 9.553, 16.36], [6.575, 9.662, 19.027], [5.801, 9.498, 15.318], [6.544, 2.676, 15.179], [5.06, 6.73, 14.885], [7.684, 8.974, 12.577], [3.94, 5.213, 14.84], [7.378, 8.456, 10.871], [10.151, 5.861, 14.405]]}, "notes_on_the_results": {"known_limit": "Where our DFT code holds a lanthanide's 4f shell in the core, it uses pslibrary's PAW files with an added f projector. That projector was set by agreement with VASP, so a repeat in VASP isn't wholly independent. "}, "run_times": ["melt and quench of 2 cells with the learned potential PET-MAD, 64 runs (155 atoms): 2,982 to 7,378 s each on 4 vCPUs (AMD EPYC, Intel Xeon).", "r²SCAN relaxation in our DFT code, 128 runs (155 atoms): 131 to 1,157 s each on 16 vCPUs (AMD EPYC, Intel Xeon).", "HSE06 single point in our DFT code, 4 runs (155 atoms): 582 to 663 s each on 16 vCPUs (AMD EPYC)."]}